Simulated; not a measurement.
{"formula": "VF4", "space_group": "Pnnm", "property": "relaxed structure and formation energy", "method": {"name": "r²SCAN+U+rVV10 (U = 1 eV on V)", "program": "dft", "known_error": "On oxides and halides with a U in our tests, it missed measured formation enthalpies by 0.03 eV per atom and volumes by 2% on average; but in 131 F-rich crystals, r²SCAN+rVV10, mostly without a U, made every volume smaller than the measured one, by 6% on average. Its competing phases and elements may have used any of our builds. Put on one zero, their energies agreed within 0.13 meV per atom in nine of ten, but about one magnetic run in fifty ended in another state."}, "notes": ["The hull is built from a list of measured and predicted phases of these elements, in the same method. Most of those were relaxed by a learned potential and then loosely by DFT, which in a few left the potential's cell as it was.", "The energies of the metals with a U, and of O₂, F₂ and Cl₂, each have a shift that is fitted to measured formation enthalpies.", "In our tests on fluorides of Cr and Co, the method favoured the metal's higher valence by about 0.2 eV per metal atom, which bears on the energy above the hull.", "A label such as F1 counts that element's sites, in the structure's order.", "The formation energy is relative to V's fitted energy and F₂'s fitted energy.", "Its gap is called direct or indirect in the zone of the magnetic cell, which is twice as large as the crystal's primitive cell and folds its bands.", "In our tests on five chlorides and bromides, the gap in r²SCAN with a U was up to 1.5 eV too narrow. We have tested no fluoride, whose gap may be several eV too narrow.", "r²SCAN+U+rVV10 can choose the wrong magnetic order, or give one to a crystal that really has none.", "A U can give moments to a compound with one d electron that really has none, as it does the metal SrVO₃, and VO₂, whose ions really pair.", "With a U, an order of the d orbitals can distort a crystal far more than it really does."], "caution": "Some of these results are doubtful; see the notes after them.", "structure": {"cell": {"a": 7.702, "b": 8.989, "c": 3.832}, "sites": [["V", "4g", 0.2025, 0.0291, 0], ["F", "4g", 0.0267, 0.8731, 0], ["F", "4g", 0.2903, 0.2037, 0], ["F", "4g", 0.3056, 0.5285, 0], ["F", "4g", 0.36, 0.8936, 0]], "relaxed_in": "r²SCAN+U+rVV10 (U = 1 eV on V)", "before_relaxation": {"source": "a calculated one from the Materials Project", "space_group": "Pnma", "cell": {"a": 7.784, "b": 8.193, "c": 9.983}, "sites": [["V", "8d", 0.1404, 0.0535, 0.2491], ["F", "4c", 0.1307, 0.25, 0.3675], ["F", "4c", 0.1496, 0.25, 0.1302], ["F", "8d", 0.1097, 0.5617, 0.7631], ["F", "8d", 0.1277, 0.573, 0.3908], ["F", "8d", 0.1524, 0.5717, 0.1064]]}}, "values": {"formation_energy_eV_per_atom": -2.956, "energy_above_hull_meV_per_atom": 26, "band_gap_eV": 1.57, "gap_is_direct": true, "least_direct_gap_eV": 1.57, "density_g_per_cm3": 3.18, "volume_Å3_per_atom": 13.27, "magnetic_order": "antiferromagnetic", "kind_of_order_is_decided_in_this_method": true, "net_moment_μB_per_formula_unit": 0.0, "dimensions_of_bonding": 1, "is_polar": false, "nearest_neighbours_Å": {"V–F": 1.71}, "neighbours": {"V": "6 F at 1.71 to 1.97 Å [VF₆ octahedron, uneven bonds, angles 72 to 112°]", "F1": "2 V at 1.95 and 1.97 Å (108° apart)", "F2": "1 V at 1.71 Å", "F3": "2 V at 1.92 Å (176° apart)", "F4": "1 V at 1.72 Å"}, "shortest_distances_of_other_pairs_Å": {"V–V": 3.16}, "lowest_mixture_of_other_formulas": [{"formula": "V2F7", "space_group": "Imma", "share_of_atoms": 0.6, "formation_energy_eV_per_atom": -3.058, "structure_is_from": "the Materials Project"}, {"formula": "VF5", "space_group": "Pnma", "share_of_atoms": 0.4, "formation_energy_eV_per_atom": -2.775, "structure_is_from": "the Materials Project"}], "energy_above_that_mixture_meV_per_atom": -11}, "measured": ["Measured on VF4 (P21/m): density 3.15 g/cm³.", "Measured on VF4 (hexagonal): density 3150 kg/m³.", "Measured on VF4 (hexagonal): formation enthalpy -1403.3 kJ/mol (298 K).", "Measured on VF4 (P21/c): formation enthalpy -335.4 kcal/mol (298 K).", "Measured on VF4 (P21/c): formation enthalpy -2.909 eV/atom (298 K).", "Measured on VF4 (P21/c): volume 12.83 Å³/atom (diffraction)."], "notes_on_the_results": {"notes": ["DFT reaches this structure both by itself and after a learned potential has taken the relaxation's first steps. No distortion of lower symmetry was looked for, except any that an order of spins or orbitals brings, so the crystal may be unstable against one.", "The crystal's relaxation began in space group Pnma with 40 atoms in the primitive cell, and ended within 0.03 Å of the higher symmetry of space group Pnnm.", "Through its 6 F, V shares an edge with 1 V, and corners with 2 V (V–F–V 176°).", "The strongest bonds, judged by their lengths, form chains, and the shortest contact between those is F–F at 2.82 Å.", "The crystal lies 26 meV per atom above another structure of this formula, a measured one (COD 1539645) in space group P2_1/c. That structure has a formation energy of −2.982 eV per atom and 12.0 Å³ per atom, and is listed with 10 atoms in its primitive cell. On its own mesh of k-points, that structure's gap is 2.1 eV in r²SCAN+U+rVV10 (a full calculation may find another magnetic order, and a gap that differs by about 1 eV).", "Occupations of the d shells' natural orbitals, out of 1 for each spin, with U = 1 eV on V: V, majority 0.98, 0.30, 0.27, 0.20 × 2 and minority 0.27, 0.24, 0.19, 0.17, 0.12.", "The electrons with a U may settle in several states, and this is the lowest that a search found in this cell. The orbitals with a U have less symmetry than the starting structure, and the atoms were free to follow."]}, "run_times": {"relaxation_and_ground_state": ["The learned potential PET-OMat, first guess at the structure, which DFT may not use (40 atoms): 11 s on 4 vCPUs (AMD EPYC).", "r²SCAN+U+rVV10 single point, 83 runs: from 5 s (40 atoms, 12 k-points, light settings) to 2.0 min (40 atoms, 128 k-points, spin-polarised) on 16 vCPUs, summing to 46 min.", "r²SCAN+U+rVV10 search for the lowest filling of the orbitals, 4 runs (40 atoms, 4 k-points, spin-polarised, light settings): 94 s to 8.2 min each on 4 vCPUs (Intel Xeon), summing to 24 min.", "r²SCAN+U+rVV10 relaxation, 24 runs (40 atoms, spin-polarised): from 12 s (3×3×3 k-mesh, 2 steps) to 6.9 min (80 k-points, 2 steps) on 16 vCPUs, summing to 52 min.", "r²SCAN+U+rVV10 single point with band energies, 2 runs (40 atoms, 80 k-points, spin-polarised): 3.5 min (bands at 30 k-points) and 8.6 min (bands at 78 k-points) on 16 vCPUs.", "Together these used 31 vCPU-hours."]}}